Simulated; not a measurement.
{"material": "amorphous Si₃₆Hf₃₄La₃₀ oxide", "family": "amorphous high-κ oxides", "design": {"base": "Hf", "second": "Si", "second_percent": 36, "third": "La", "third_percent": 30, "fourth": null, "fourth_percent": 0, "nitrogen": 0}, "nominal_atomic_percent": {"Hf": 11.93, "La": 10.53, "O": 64.91, "Si": 12.63}, "method": "One cell of this glass, which learned potentials quenched from the melt and DFT then relaxed. One cell's values scatter about the glass's. Springs kept the hot anions from pairing. So fast a quench leaves more disorder than a real glass has, and the composition may really crystallise or unmix. VASP then calculated the cells in r²SCAN+rVV10 at one k-point, without spin. A cell counts as relaxed if no force is over 0.15 eV/Å. A learned potential proposes how the ions follow a strain or a field, and directions in which it slides are pinned. That can leave one cell's modulus a fifth too high. The moduli are Voigt's averages, an upper bound. Neighbours are counted within 1.32 times the cation's usual distance to its three nearest anions, and their means are over the cations. The mean bond length averages each kind of bond's median. The formation energy is from the elements' crystals and molecules, whose runs had their own cutoff and k-meshes, with no correction. The electrons' responses are plain r²SCAN's. The spectrum is of independent electrons on a finer mesh, with the empty bands raised by HSE06's shift. Tauc's line is fitted where α is 30,000 to 200,000 per cm, and no gap is given where it ends well below the cells' lowest transitions. The index is at 633 nm, from ε∞ in a finite field, with that spectrum's dispersion.", "check_against_measurements": {"summary": "Against measurements on dense films and bulk glasses of oxides and oxynitrides, this method's mean error, and its root-mean-square error in a change, were: density 1% low and 5% (45 cases); Young's modulus 18% low and 21% (29 cases); index 1% high and 3% (34 cases); dielectric constant κ 3% low and 37% (76 cases); Tauc gap 13% low and 23% (31 cases, and 1 with no value). Over amorphous materials of all sorts, they were 1% high and 2% for 50 bond lengths, and 1% high and 13% for 53 coordination numbers. No formation energy or thermal conductivity was compared.", "properties": {"density": {"bar": "met", "least_change_taken_as_resolved": "12%"}, "Young's modulus": {"bar": "missed, with an error in a change of 21% (23% among films), against a bar of 11% and 64% for predicting no change", "least_change_taken_as_resolved": "26%"}, "refractive index": {"bar": "missed, with an error in a change of 4.1% among films, against a bar of 3.5% and 19% for predicting no change", "least_change_taken_as_resolved": "7%"}, "dielectric constant κ": {"bar": "missed, with an error in a change of 37% (45% among films), against a bar of 15% and 90% for predicting no change", "least_change_taken_as_resolved": "57%"}, "Tauc gap": {"bar": "missed, with an error in a change of 23%, against a bar of 9% and 39% for predicting no change", "least_change_taken_as_resolved": "26%"}, "mean bond length": {"bar": "missed, with an error in a change of 2.7% among films, against a bar of 2% and 22% for predicting no change", "least_change_taken_as_resolved": "4%"}, "mean coordination number": {"bar": "missed, with an error in a change of 13% (15% among films), against a bar of 10% and 69% for predicting no change", "least_change_taken_as_resolved": "17%"}}}, "atoms_in_the_cell": {"Hf": 12, "La": 10, "O": 65, "Si": 13}, "density_g_per_cm3": 6.114, "youngs_modulus_gpa": 99.365, "mean_coordination": 5.714, "mean_bond_length_angstrom": 2.125, "formation_energy_ev_per_atom": -3.478, "bulk_modulus_gpa": 91.18, "shear_modulus_gpa": 37.685, "failures": [], "structure_from_the_learned_potential": {"cubic_cell_side_angstrom": 11.061, "positions_angstrom": {"Hf": [[5.315, 0.06, 2.893], [1.486, 5.04, 2.249], [7.596, 3.941, 8.991], [7.775, 2.738, 0.968], [6.24, 3.027, 6.121], [9.192, 5.88, 1.096], [1.428, 1.603, 8.084], [2.695, 8.243, 7.637], [1.828, 10.566, 4.465], [10.705, 8.32, 6.69], [5.61, 9.897, 8.231], [9.226, 4.897, 4.034]], "La": [[8.085, 8.707, 3.926], [4.607, 3.797, 3.291], [0.616, 5.98, 9.561], [3.008, 1.14, 0.712], [10.549, 0.213, 1.815], [5.437, 6.249, 7.099], [3.867, 8.469, 0.002], [8.867, 0.898, 8.943], [8.222, 8.322, 9.607], [1.402, 4.934, 5.754]], "O": [[4.504, 8.861, 6.541], [7.328, 6.714, 0.622], [2.321, 3.571, 7.536], [9.511, 4.765, 8.589], [0.038, 4.556, 3.659], [1.402, 9.296, 6.242], [3.104, 4.051, 1.254], [0.074, 0.474, 4.557], [10.394, 9.305, 8.654], [0.955, 2.106, 1.042], [3.518, 4.354, 9.782], [6.286, 8.014, 8.395], [4.142, 10.225, 1.494], [9.645, 2.113, 0.188], [6.134, 10.025, 4.555], [9.928, 6.954, 10.63], [6.168, 4.13, 1.165], [1.289, 11.007, 9.094], [8.649, 6.56, 3.061], [10.198, 9.132, 2.866], [1.598, 8.363, 9.509], [4.232, 1.702, 2.445], [2.25, 6.189, 0.181], [9.623, 9.833, 5.903], [0.304, 9.954, 0.135], [5.047, 0.429, 7.008], [1.712, 11.052, 2.597], [2.861, 6.814, 5.428], [7.303, 2.285, 10.099], [8.641, 0.884, 5.195], [3.781, 9.445, 8.995], [10.628, 1.105, 7.074], [9.964, 5.04, 5.996], [1.614, 8.494, 3.647], [2.918, 6.471, 2.729], [6.364, 7.583, 5.203], [6.872, 9.756, 2.063], [0.159, 6.724, 2.192], [6.37, 1.701, 4.147], [5.114, 3.621, 7.832], [3.48, 6.625, 8.254], [6.273, 5.32, 9.61], [0.441, 2.77, 9.528], [8.455, 10.505, 0.004], [8.575, 1.559, 2.635], [6.428, 0.94, 1.151], [8.097, 3.345, 4.747], [8.808, 4.127, 2.219], [8.288, 4.496, 10.903], [7.651, 2.468, 7.531], [5.682, 4.654, 5.203], [4.784, 6.096, 0.399], [3.81, 0.044, 4.557], [10.618, 7.413, 4.791], [7.51, 5.054, 7.106], [2.438, 4.199, 3.85], [4.177, 8.492, 3.907], [6.0, 9.799, 10.511], [3.28, 1.866, 9.079], [4.335, 2.447, 5.547], [0.914, 6.886, 7.383], [2.355, 0.853, 6.355], [7.555, 10.347, 8.31], [9.133, 7.147, 7.408], [0.029, 4.494, 0.557]], "Si": [[5.276, 8.767, 5.096], [9.063, 5.532, 7.23], [3.953, 0.944, 5.947], [3.658, 3.356, 8.513], [3.473, 5.14, 0.11], [7.988, 1.851, 4.093], [2.927, 7.471, 3.962], [10.055, 0.334, 5.749], [6.949, 10.524, 0.599], [0.061, 7.899, 3.306], [6.363, 5.462, 0.181], [0.589, 9.646, 9.668], [11.054, 2.916, 0.033]]}}, "structure_relaxed_by_dft": {"cubic_cell_side_angstrom": 11.027, "positions_angstrom": {"Hf": [[5.267, 0.047, 2.882], [1.472, 4.996, 2.225], [7.498, 3.901, 8.952], [7.716, 2.714, 0.976], [6.253, 3.011, 6.089], [9.175, 5.886, 1.103], [1.425, 1.601, 8.042], [2.687, 8.216, 7.6], [1.82, 10.543, 4.461], [10.662, 8.274, 6.679], [5.597, 9.879, 8.221], [9.186, 4.884, 4.026]], "La": [[8.06, 8.706, 3.929], [4.596, 3.8, 3.279], [0.627, 5.946, 9.52], [3.003, 1.162, 0.687], [10.535, 0.231, 1.821], [5.427, 6.23, 7.1], [3.857, 8.409, 11.017], [8.855, 0.892, 8.927], [8.2, 8.301, 9.591], [1.399, 4.906, 5.719]], "O": [[4.485, 8.845, 6.528], [7.32, 6.732, 0.633], [2.351, 3.567, 7.503], [9.453, 4.699, 8.602], [0.022, 4.542, 3.623], [1.389, 9.271, 6.233], [3.093, 4.022, 1.238], [0.057, 0.475, 4.538], [10.353, 9.288, 8.612], [0.94, 2.135, 1.041], [3.535, 4.321, 9.758], [6.274, 8.003, 8.358], [4.108, 10.193, 1.454], [9.584, 2.15, 0.153], [6.119, 10.017, 4.563], [9.91, 6.931, 10.59], [6.131, 4.106, 1.185], [1.29, 10.989, 9.067], [8.64, 6.563, 3.058], [10.17, 9.113, 2.86], [1.586, 8.338, 9.469], [4.212, 1.697, 2.438], [2.26, 6.169, 0.18], [9.582, 9.779, 5.881], [0.277, 9.945, 0.129], [5.037, 0.441, 6.987], [1.72, 0.009, 2.598], [2.871, 6.811, 5.436], [7.236, 2.264, 10.072], [8.581, 0.847, 5.172], [3.761, 9.433, 8.971], [10.588, 1.094, 7.055], [9.949, 4.979, 5.991], [1.616, 8.47, 3.642], [2.909, 6.421, 2.741], [6.359, 7.568, 5.204], [6.833, 9.731, 2.061], [0.177, 6.705, 2.172], [6.335, 1.699, 4.112], [5.154, 3.598, 7.835], [3.477, 6.61, 8.27], [6.236, 5.352, 9.553], [0.462, 2.789, 9.481], [8.437, 10.493, 0.017], [8.546, 1.544, 2.615], [6.389, 0.949, 1.146], [8.083, 3.314, 4.737], [8.777, 4.119, 2.211], [8.136, 4.531, 10.885], [7.636, 2.424, 7.508], [5.672, 4.646, 5.184], [4.802, 6.068, 0.417], [3.806, 0.033, 4.544], [10.596, 7.37, 4.783], [7.487, 4.985, 7.058], [2.417, 4.16, 3.831], [4.182, 8.47, 3.887], [5.989, 9.78, 10.466], [3.29, 1.84, 9.038], [4.329, 2.456, 5.525], [0.925, 6.851, 7.354], [2.342, 0.865, 6.315], [7.543, 10.321, 8.283], [9.11, 7.081, 7.407], [11.015, 4.498, 0.542]], "Si": [[5.268, 8.751, 5.093], [9.04, 5.461, 7.228], [3.946, 0.953, 5.92], [3.678, 3.333, 8.486], [3.494, 5.122, 0.11], [7.953, 1.83, 4.071], [2.928, 7.448, 3.955], [10.004, 0.321, 5.729], [6.924, 10.501, 0.6], [0.064, 7.872, 3.296], [6.406, 5.434, 0.173], [0.585, 9.624, 9.634], [11.008, 2.925, 0.011]]}}, "run_times": ["melt and quench on the learned potential PET-MAD-S 1.6 (with VASP's single points, to correct its pressure), 6 runs (97 to 102 atoms): 5,008 to 11,388 s each on 4 vCPUs (AMD EPYC, Intel Xeon).", "r²SCAN+rVV10 relaxation in VASP, 6 runs (97 to 102 atoms): 470 to 3,718 s each on 16 vCPUs (AMD EPYC, Intel Xeon).", "r²SCAN response to a field in VASP, 4 runs (97 to 102 atoms): 2,946 to 3,666 s each on 16 vCPUs (AMD EPYC).", "r²SCAN+rVV10 force constants in VASP, 4 runs (97 to 102 atoms): 942 to 1,214 s each on 16 vCPUs (AMD EPYC, Intel Xeon).", "r²SCAN+rVV10 elastic constants in VASP, 6 runs (97 to 102 atoms): 1,270 to 5,082 s each on 16 vCPUs (AMD EPYC, Intel Xeon).", "HSE06 levels in VASP, 4 runs (97 to 102 atoms): 301 to 557 s each on 16 vCPUs (AMD EPYC).", "r²SCAN optical spectrum in VASP, 4 runs (97 to 102 atoms): 803 to 1,188 s each on 16 vCPUs (AMD EPYC, Intel Xeon)."]}